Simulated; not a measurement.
{"formula": "Sn3TeSe3", "space_group": "P2_1/m", "property": "plasma frequency and Fermi velocity", "method": {"name": "r²SCAN+rVV10", "program": "The DFT code and BoltzTraP2 26.3.1", "known_error": "In our tests on 28 metals, its plasma frequencies missed the measured ones by 13% in the median and were mostly too high, most of all in the magnets Fe and FeSn, at 1.7 and 2.6 times the measured."}, "notes": ["BoltzTraP2 interpolated the bands from 1003 irreducible k-points. The sums over the Fermi surface are at 300 K, without spin–orbit coupling. The plasma frequency is Drude's, unscreened. All electrons are taken to have one mean free path λ, which isn't calculated. Correlations that make electrons heavier are left out."], "values": {"plasma_frequency_eV": 2.61, "rms_fermi_velocity_1e5_m_per_s": 4.95, "resistivity_times_mean_free_path_1e-16_ohm_m2": 38.6, "lowest_plasma_frequency_eV": 2.27, "highest_plasma_frequency_eV": 2.95, "resistivity_times_mean_free_path_along_best_axis_1e-16_ohm_m2": 29.0, "resistivity_times_mean_free_path_along_worst_axis_1e-16_ohm_m2": 53.1}, "structure": {"cell": {"a": 8.839, "b": 4.035, "c": 11.575, "beta": 91.52}, "sites": [["Sn", "2e", 0.1183, 0.25, 0.1473], ["Sn", "2e", 0.6355, 0.25, 0.6166], ["Sn", "2e", 0.6616, 0.25, 0.1449], ["Te", "2e", 0.6238, 0.25, 0.8744], ["Se", "2e", 0.1241, 0.25, 0.8574], ["Se", "2e", 0.1546, 0.25, 0.3861], ["Se", "2e", 0.5966, 0.25, 0.3827]], "relaxed_in": "r²SCAN+rVV10", "starting_structure": "a calculated one from the Alexandria database"}, "ground_state": {"method": "r²SCAN+rVV10", "program": "dft", "energy_above_hull_meV_per_atom": 78, "magnetic_order": "none"}, "notes_on_the_results": {"notes": ["The plasma frequency is 2.95 eV along b, 2.55 at 15° from the normal to the ab plane and 2.27 at 15° from a, with a root mean square of 2.61. On their own k-mesh, these sums have 0.31 states per eV and atom at the Fermi level.", "The resistivity times λ is 29.0 × 10⁻¹⁶ Ω m² along b, 40.9 at 16° from the normal to the ab plane and 53.1 at 16° from a, with a harmonic mean of 38.6."]}, "run_times": {"this_property": ["r²SCAN+rVV10 single point with band energies, 7 runs (14 atoms, 120 k-points): from 18 s (bands at 59 k-points) to 80 s (bands at 1,003 k-points) on 16 vCPUs, summing to 4.6 min.", "BoltzTraP2, band interpolation and Boltzmann transport, 4 runs (14 atoms): from 3 s (5 bands, 59 irreducible k-points) to 7 s (6 bands, 1,003 irreducible k-points) on 4 vCPUs (Intel Xeon), summing to 19 s.", "Together these used 75 vCPU-minutes."]}}